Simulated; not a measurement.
{"formula": "Ba8RhAu2", "space_group": "C2/m", "property": "relaxed structure and formation energy", "method": {"name": "r²SCAN+rVV10", "program": "dft", "known_error": "On layered crystals in our tests, it missed measured formation enthalpies by 0.08 eV per atom and volumes by 1.9% on average. Its competing phases and elements may have used any of our builds. Put on one zero, their energies agreed within 0.13 meV per atom in nine of ten, but about one magnetic run in fifty ended in another state."}, "notes": ["A learned potential took the relaxation's first steps, and DFT finished it. No distortion of lower symmetry was looked for, except any that an order of spins or orbitals brings, so the crystal may be unstable against one.", "In our tests the cohesive energies of 22 transition metals missed by 0.4 eV per atom on average, and a compound carries its elements' errors in proportion.", "The states at the Fermi level are averaged over about 0.1 eV.", "A label such as Ba1 counts that element's sites, in the structure's order.", "The formation energy is relative to bcc Ba, fcc Rh and fcc Au."], "caution": "Some of these results are doubtful; see the notes after them.", "values": {"formation_energy_eV_per_atom": -0.334, "cohesive_energy_eV_per_atom": 3.18, "band_gap_eV": 0.0, "states_at_fermi_level_per_eV_per_atom": 0.74, "unenhanced_sommerfeld_coefficient_mJ_per_K2_per_mol_of_atoms": 1.75, "density_g_per_cm3": 4.92, "volume_Å3_per_atom": 48.93, "magnetic_order": "ferrimagnetic", "kind_of_order_is_decided_in_this_method": true, "net_moment_μB_per_formula_unit": 0.0, "dimensions_of_bonding": 2, "is_polar": false, "nearest_neighbours_Å": {"Ba–Rh": 3.0, "Ba–Au": 3.19}, "neighbours": {"Ba1": "1 Rh at 3.00 Å and 1 Au at 3.25 Å (Rh–Ba–Au 77°)", "Ba2": "1 Au at 3.19 Å", "Ba3": "1 Rh at 3.09 Å and 2 Au at 3.26 and 3.27 Å", "Rh": "6 Ba (2 at 3.00 and 4 at 3.09 Å) [octahedron]", "Au": "6 Ba at 3.19 to 3.27 Å [octahedron, angles 82 to 95°]"}, "shortest_distances_of_other_pairs_Å": {"Rh–Au": 3.89}, "energy_above_hull_meV_per_atom": null}, "structure": {"cell": {"a": 15.089, "b": 9.137, "c": 7.81, "beta": 91.4}, "sites": [["Ba", "4i", 0.1203, 0, 0.3113], ["Ba", "4i", 0.3666, 0, 0.6514], ["Ba", "8j", 0.1177, 0.2391, 0.8409], ["Rh", "2a", 0, 0, 0], ["Au", "4i", 0.2581, 0, 0.997]], "relaxed_in": "r²SCAN+rVV10", "before_relaxation": {"source": "a calculated one from the Alexandria database", "space_group": "C2/m", "cell": {"a": 15.292, "b": 9.302, "c": 7.92, "beta": 91.24}, "sites": [["Ba", "4i", 0.1207, 0, 0.3117], ["Ba", "4i", 0.3734, 0, 0.6615], ["Ba", "8j", 0.1189, 0.2367, 0.8395], ["Rh", "2a", 0, 0, 0], ["Au", "4i", 0.2599, 0, 0.9982]]}}, "notes_on_the_results": {"notes": ["The energy above the hull has no value, since the competing phases weren't searched for spins that no one atom holds, which could lower them too. Nor were the elements, so the formation energy may be too low. The crystal's state without spin lies at least 42 meV per atom above the hull, by our list of measured and predicted phases in the same method, and perhaps much more. Another structure of this formula, one from Alexandria in space group C2/m too but with its atoms arranged differently, lies 14 meV per atom below the crystal's state without spin.", "The strongest bonds, judged by their lengths, form layers, and the shortest contact between those is Ba–Ba at 4.51 Å.", "The spin density's absolute value adds up to 2.30 μB per formula unit, and the moments within atomic spheres, without their signs, to 0.11. Before it's relaxed, this state lies 5.3 meV per atom below the one without spin, and 5.4 on a finer k-mesh. DFT often gives a metal weak moments that the real one lacks, so this one's may not be real.", "Its bands and formation energy have no values with spin–orbit coupling, since the run with it ended with other moments than the run without, which may or may not be the coupling's doing. Those runs have no gap, with the coupling or without it.", "The Ba–Ba contact of 4.51 Å isn't counted as a bond, but is at most 5% longer than the bonds in Ba metal, so the crystal's bonding may well be three-dimensional after all."]}, "run_times": {"relaxation_and_ground_state": ["The learned potential PET-MAD, first guess at the structure, which DFT may not use (11 atoms): 11 s on 4 vCPUs (AMD EPYC).", "r²SCAN+rVV10 single point (11 atoms, 24 k-points, spin-polarised): 91 s on 4 vCPUs (Intel Xeon).", "r²SCAN+rVV10 single point, 2 runs (11 atoms, 72 k-points, light settings): 9 s and 32 s (spin-polarised) on 16 vCPUs (Intel Xeon).", "r²SCAN+rVV10 relaxation, 2 runs (11 atoms): 43 s (192 k-points, 2 steps) and 62 s (72 k-points, 7 steps) on 16 vCPUs.", "r²SCAN+rVV10 single point, 18 runs: from 22 s (11 atoms, 48 k-points, light settings) to 20 min (22 atoms, 24 k-points, spin-polarised, light settings) on 4 vCPUs (Intel Xeon), summing to 1.9 h.", "r²SCAN+rVV10 single point, 2 runs (spin-polarised): 4.1 min (11 atoms, 432 k-points) and 7.4 min (22 atoms, 96 k-points) on 16 vCPUs (Intel Xeon).", "r²SCAN+rVV10 relaxation (11 atoms, 192 k-points, spin-polarised, 5 steps): 2.4 min on 16 vCPUs (Intel Xeon).", "r²SCAN+rVV10 single point with band energies (11 atoms, 192 k-points, bands at 121 k-points, spin-polarised): 4.0 min on 16 vCPUs (Intel Xeon).", "r²SCAN+rVV10 single point with density of states (11 atoms, 48 k-points, 384-point k-mesh for the density of states, spin-polarised): 2.8 min on 4 vCPUs (Intel Xeon).", "r²SCAN+rVV10+SOC single point with density of states (11 atoms, 48 k-points, 384-point k-mesh for the density of states): 19 min on 16 vCPUs (Intel Xeon).", "Together these used 18 vCPU-hours."]}}